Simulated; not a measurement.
{"material": "P4₁2₁2 SiO₂(001) on Pm-3m RuAl(110)", "what": "A dielectric film's permittivity, and the inverse capacitance of its ideal interface, calculated in r²SCAN+rVV10", "check_against_measurements": "The interface capacitance from this method failed its check against measurements, so it is only an ideal, abrupt interface's and shouldn't be taken for a real device's. On six measured capacitors it did worse than guessing, being about 60 m²/F too low for two of amorphous Al₂O₃, for which sapphire stood in, and from 7 too low to 9 too high for the others. The permittivities were far better than guessing, but also missed the bars that were set beforehand: the static one through a few crystals with soft modes, and the electronic one narrowly.", "cell": {"method": "Both lattices are from r²SCAN+rVV10 in VASP, and the electrode is strained to fit the film. This is the pair's smallest fit, whose faces needn't be those that would grow. The learned potential PET-MAD, with D3's dispersion, relaxed 32 placings and chose the endings and how the two lie. r²SCAN+rVV10 in our DFT code then relaxed the stack to 0.01 eV/Å, within any symmetry that it nearly had, and with the electrode's last 3 Å held where that potential left it. The DFT runs have no spin. It wasn't searched for unstable modes, and nothing tests whether the two would react.", "film": {"bulk_lattice_lengths_A": [4.954, 4.954, 6.855], "atoms": 135, "thickness_between_outer_atoms_A": 25.1, "plane_at_the_interface_before_relaxing": "3 Si and 3 O"}, "electrode": {"bulk_lattice_lengths_A": [2.979, 2.979, 2.979], "atoms": 60, "thickness_between_outer_atoms_A": 8.6, "plane_at_the_interface_before_relaxing": "6 Ru and 6 Al", "strain_in_the_plane": "+1.8% and −4.0%"}, "shortest_distance_across": "1.82 Å, from the electrode's Al to the film's O"}, "definitions": "The permittivity is along the film's normal. For a film of thickness t, 1/C per area is t/(ε ε₀) plus this one interface's inverse capacitance, and a capacitor's other interface adds its own. t counts from where the film would begin if all its atoms had the density of its middle, and each Å by which that plane is moved into the film adds 11.29/ε m²/F. A negative value only means that the film acts thinner than t. The added oxide thickness is the same quantity in Å of SiO₂. The electrode's imperfect screening is included. A small part of that, the Fermi level's rise within its bands, was worked out from its levels outside the program. Here t counts from 1.26 Å above the electrode's highest atom. Our DFT code's own output counts t from the input's dielectric_boundary, midway between the two sides, and lacks that small part, so it prints another value.", "with_relaxed_ions": {"method": "r²SCAN+rVV10, on 5×2 k-points with 0.15 eV of Gaussian smearing. A charged sheet over the film draws in 3×10¹² electrons per cm², and the values come from a straight line through the potential's change in the film. The ions relax in its field, at 0 K, with the film free along its normal and in shear but clamped in its plane. Constant forces cancel those that the first relaxation left.", "program": "Our DFT code (PAW, 500 eV)", "known_error": "The permittivity was a median of 4% from measurements at room temperature, on 39 crystals, but four of the five measured above 30 came out 18 to 110% too high. The inverse capacitance failed its check, and in trials on about 40 stacks a thicker film, a tighter relaxation or an electrode's finer k-mesh moved it by up to 0.8 m²/F, but for one that then fell into another structure.", "errors_from_the_lines_bend_and_any_leak_alone": {"permittivity": 0.009, "inverse_capacitance_m2_per_F": 0.09}, "static_permittivity": 3.87, "inverse_interface_capacitance_m2_per_F": -1.8, "added_oxide_thickness_A": -0.6}, "with_frozen_ions": {"method": "r²SCAN+rVV10, on 5×2 k-points with 0.15 eV of Gaussian smearing. A charged sheet over the film draws in 3×10¹² electrons per cm², and the values come from a straight line through the potential's change in the film. The ions are frozen.", "program": "Our DFT code (PAW, 500 eV)", "known_error": "The permittivity was 5% too high on average, against 36 measured crystals. This inverse capacitance wasn't compared with measurements. A k-mesh twice as fine moved it by up to 0.3 m²/F on ten electrodes. VASP repeated it within 0.5 on five of the six stacks that had a value in both codes.", "errors_from_the_lines_bend_and_any_leak_alone": {"permittivity": 0.001, "inverse_capacitance_m2_per_F": 0.04}, "electronic_permittivity": 2.25, "inverse_interface_capacitance_m2_per_F": -0.3, "added_oxide_thickness_A": -0.1}, "bulk_crystal": {"method": "The dielectric response of the film's bulk crystal in r²SCAN+rVV10, along the film's normal, at 0 K and in a fixed cell", "program": "our DFT code", "known_error": "Against measurements, the electronic value was 5% too high on average (41 crystals). The static one was a median of 5% off (43), but up to 60% too high where a mode is soft, and over three times too high in rutile.", "pressure_at_this_lattice_GPa": -0.6, "static_permittivity": 3.85, "electronic_permittivity": 2.24}, "structure": {"about": "As relaxed above. The first 135 atoms are the film's.", "cell_in_the_plane_A": [[4.954, 0.0], [0.0, 14.861]], "symbols": "O Si O O Si O O Si O O Si O O Si O O Si O O Si O O Si O O Si O O Si O O Si O O Si O O Si O O Si O O Si O O Si O O Si O O Si O O Si O O Si O O Si O O Si O O Si O O Si O O Si O O Si O O Si O O Si O O Si O O Si O O Si O O Si O O Si O O Si O O Si O O Si O O Si O O Si O O Si O O Si O O Si O O Si O O Si O O Si O O Si O Ru Al Ru Al Ru Al Ru Al Ru Al Ru Al Ru Al Ru Al Ru Al Ru Al Ru Al Ru Al Ru Al Ru Al Ru Al Ru Al Ru Al Ru Al Ru Al Ru Al Ru Al Ru Al Ru Al Ru Al Ru Al Ru Al Ru Al Ru Al Ru Al Ru Al", "positions_A": "4.11 1.51 40.76; 0.46 1.15 40.10; 1.09 4.65 39.95; 1.36 2.13 39.19; 1.53 3.67 38.74; 3.05 3.89 38.29; 0.58 3.97 37.46; 4.00 4.20 37.02; 3.83 0.81 36.67; 3.64 3.26 35.76; 3.45 1.70 35.38; 1.91 1.45 34.97; 4.38 1.32 34.12; 0.97 1.12 33.70; 1.10 4.58 33.20; 1.32 2.07 32.45; 1.50 3.60 31.98; 3.04 3.84 31.57; 0.56 3.87 30.69; 3.98 4.18 30.30; 3.79 0.81 29.72; 3.54 3.31 29.01; 3.39 1.79 28.50; 1.87 1.51 28.03; 4.35 1.56 27.21; 0.91 1.23 26.77; 1.22 4.54 26.53; 1.32 2.15 25.50; 1.55 3.72 25.17; 3.08 3.97 24.73; 0.61 4.20 23.96; 4.03 4.30 23.46; 3.66 0.68 22.80; 3.79 3.26 22.27; 3.43 1.81 21.68; 1.88 1.84 21.23; 4.35 1.52 20.38; 0.96 1.41 19.97; 1.27 4.73 19.62; 1.26 2.30 18.67; 1.53 3.85 18.29; 3.06 4.04 17.81; 0.57 4.31 17.07; 3.96 4.38 16.49; 3.80 12.90 15.73; 4.10 6.49 40.72; 0.45 6.12 40.06; 1.03 9.58 39.96; 1.36 7.08 39.16; 1.49 8.64 38.73; 3.01 8.91 38.28; 0.54 8.93 37.45; 3.96 9.18 37.01; 3.81 5.75 36.58; 3.58 8.23 35.77; 3.41 6.69 35.33; 1.87 6.43 34.92; 4.34 6.37 34.06; 0.93 6.12 33.64; 1.16 9.56 33.23; 1.31 7.07 32.39; 1.53 8.61 31.97; 3.07 8.82 31.55; 0.60 8.97 30.70; 4.00 9.17 30.28; 3.84 5.75 29.94; 3.66 8.21 29.03; 3.46 6.65 28.66; 1.91 6.40 28.28; 4.39 6.27 27.39; 0.99 6.06 26.99; 1.32 9.55 26.46; 1.38 7.02 25.76; 1.67 8.52 25.27; 3.22 8.63 24.85; 0.75 8.83 23.98; 4.16 9.09 23.61; 3.74 5.78 22.90; 3.80 8.29 22.25; 3.50 6.81 21.68; 1.97 6.75 21.17; 4.45 6.51 20.41; 1.03 6.29 19.94; 1.09 9.55 19.41; 1.32 7.12 18.58; 1.43 8.66 18.11; 2.90 8.98 17.55; 0.39 8.97 16.88; 3.95 9.90 16.70; 3.76 6.00 16.07; 4.08 11.43 40.80; 0.42 11.05 40.12; 1.11 14.55 39.98; 1.34 12.02 39.23; 1.54 13.56 38.78; 3.07 13.76 38.33; 0.60 13.87 37.49; 4.01 14.11 37.07; 3.81 10.72 36.55; 3.65 13.22 35.77; 3.45 11.69 35.30; 1.91 11.48 34.87; 4.39 11.37 34.03; 0.97 11.12 33.61; 1.21 14.45 33.23; 1.34 12.01 32.31; 1.55 13.57 31.92; 3.08 13.80 31.47; 0.61 13.98 30.67; 4.03 14.15 30.20; 3.76 10.70 29.84; 3.73 13.17 28.95; 3.46 11.63 28.55; 1.91 11.50 28.12; 4.39 11.20 27.31; 0.99 11.08 26.86; 0.97 14.54 26.33; 1.25 12.03 25.59; 1.36 13.57 25.10; 2.88 13.87 24.68; 0.40 13.81 23.82; 3.82 14.05 23.37; 3.94 10.67 23.33; 3.38 12.99 22.23; 3.43 11.39 21.97; 1.97 10.79 21.61; 4.44 11.10 20.75; 1.01 10.88 20.31; 1.30 14.73 19.64; 1.57 12.13 19.48; 1.73 13.52 18.70; 3.25 13.68 18.21; 0.77 13.43 17.39; 4.24 12.79 17.30; 4.21 11.23 17.70; 2.03 13.46 6.00; 4.50 13.46 6.04; 3.68 14.70 8.12; 2.85 12.22 8.10; 2.03 13.46 10.20; 4.50 13.46 10.21; 3.66 14.70 12.30; 2.83 12.21 12.30; 2.11 13.37 14.42; 4.68 13.63 14.32; 3.68 10.98 6.00; 1.20 10.98 6.04; 0.37 12.22 8.12; 4.50 9.74 8.10; 3.68 10.97 10.22; 1.20 10.97 10.22; 0.35 12.24 12.32; 4.48 9.75 12.40; 3.56 10.94 14.61; 1.12 10.98 14.33; 2.03 6.02 6.00; 4.50 6.03 6.04; 3.68 7.27 8.12; 2.85 4.79 8.10; 2.03 6.04 10.24; 4.51 6.02 10.25; 3.71 7.27 12.36; 2.83 4.82 12.36; 2.14 5.98 14.56; 4.65 6.15 14.47; 0.38 8.50 6.00; 2.85 8.50 6.04; 2.03 9.74 8.12; 1.20 7.27 8.10; 0.37 8.49 10.24; 2.85 8.50 10.23; 2.01 9.73 12.32; 1.23 7.25 12.42; 0.42 8.57 14.57; 2.87 8.51 14.37; 3.68 3.55 6.00; 1.20 3.55 6.04; 0.37 4.79 8.12; 4.50 2.31 8.10; 3.66 3.57 10.21; 1.19 3.58 10.24; 0.36 4.78 12.42; 4.48 2.27 12.22; 3.68 3.42 14.39; 1.20 3.60 14.54; 0.38 1.07 6.00; 2.85 1.07 6.04; 2.03 2.31 8.12; 1.20 14.70 8.10; 0.38 1.07 10.18; 2.85 1.09 10.21; 1.99 2.32 12.33; 1.20 14.69 12.29; 0.44 1.17 14.36; 2.89 1.01 14.43"}, "run_times": ["structure search with the learned potential PET-MAD and D3 (195 atoms): 400 s on 16 vCPUs (Intel Xeon).", "r²SCAN+rVV10 relaxation of the stack in our DFT code (195 atoms): 880 s on 32 vCPUs (AMD EPYC).", "r²SCAN+rVV10 gating of the stack with frozen ions in our DFT code (195 atoms): 366 s on 32 vCPUs (AMD EPYC).", "r²SCAN+rVV10 gating of the stack with relaxed ions in our DFT code (195 atoms): 1,040 s on 60 vCPUs (AMD EPYC).", "r²SCAN+rVV10 dielectric response of the bulk crystal in our DFT code (12 atoms): 39 s on 16 vCPUs (AMD EPYC)."]}